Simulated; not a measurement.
{"material": "amorphous Sn₅₂Ga₂₄Zn₂₄ oxide", "nominal_atomic_percent": {"Ga": 9.09, "O": 62.12, "Sn": 19.7, "Zn": 9.09}, "how_its_cells_were_made": "The learned potential PET-MAD-S 1.6 cooled 6 melts of about 100 atoms (starting temperature 3000 to 3800 K) at 67 to 83 K/ps, with its pressure corrected to DFT's, to 45% of their starting temperature, and then to 300 K in a few ps. VASP, in r²SCAN+rVV10 without spin, then relaxed each glass's atoms and volume at 0 K. Springs kept the hot anions from pairing. So fast a quench leaves more disorder than a real glass has, and the composition may really crystallise or unmix.", "cell": "Number 2 of 6. One cell's values scatter about the glass's.", "atoms_in_the_cell": {"Ga": 8, "O": 61, "Sn": 20, "Zn": 9}, "structure": {"method": "A learned potential's quench, last relaxed in r²SCAN+rVV10 by our DFT code.", "cubic_cell_side_angstrom": 10.672, "positions_angstrom": {"Ga": [[2.55, 7.24, 9.73], [1.64, 0.27, 4.73], [7.87, 1.84, 7.56], [3.53, 2.83, 7.64], [10.61, 9.13, 9.37], [4.04, 8.16, 1.66], [7.6, 8.03, 6.14], [3.86, 5.48, 1.84]], "O": [[0.48, 3.33, 6.3], [2.87, 1.54, 4.02], [7.86, 7.7, 1.66], [7.29, 3.55, 7.12], [0.57, 2.85, 2.89], [7.94, 10.49, 3.36], [1.67, 9.16, 5.38], [3.11, 4.49, 6.72], [5.45, 4.49, 5.14], [10.02, 4.91, 8.19], [4.91, 10.24, 3.69], [9.29, 1.64, 1.39], [4.62, 1.99, 1.3], [0.33, 6.5, 1.16], [8.79, 2.48, 4.27], [4.16, 9.94, 6.66], [10.61, 0.62, 4.16], [9.36, 2.22, 8.94], [9.52, 7.64, 9.73], [1.71, 0.85, 6.55], [6.07, 2.28, 3.45], [0.53, 5.29, 3.7], [10.07, 9.6, 1.78], [7.37, 4.57, 3.0], [9.07, 9.24, 5.37], [4.56, 5.67, 8.54], [3.32, 4.75, 3.45], [6.17, 8.1, 9.73], [1.21, 6.35, 6.01], [9.09, 10.06, 9.82], [1.76, 3.03, 8.54], [9.1, 7.11, 6.74], [5.46, 4.95, 0.9], [2.54, 4.5, 0.89], [10.22, 4.13, 0.37], [1.15, 0.08, 8.95], [4.24, 2.77, 9.34], [5.07, 7.03, 2.64], [9.42, 0.99, 6.82], [6.91, 0.93, 8.81], [3.95, 9.84, 1.09], [1.4, 5.97, 9.17], [3.34, 8.31, 8.44], [6.74, 0.18, 0.65], [8.7, 4.81, 5.36], [2.56, 7.44, 2.63], [7.02, 1.32, 5.81], [7.75, 5.55, 9.41], [6.63, 6.48, 6.88], [7.0, 2.75, 0.05], [4.28, 0.01, 9.3], [6.72, 9.35, 7.01], [0.58, 8.62, 7.68], [1.5, 8.65, 10.6], [3.9, 6.88, 0.27], [1.98, 1.29, 0.89], [4.35, 2.19, 6.21], [4.01, 7.14, 5.44], [1.76, 10.18, 2.77], [10.42, 7.8, 3.73], [7.1, 7.81, 4.32]], "Sn": [[4.8, 5.73, 6.55], [0.87, 8.26, 2.0], [6.36, 3.36, 1.8], [8.41, 1.16, 10.41], [10.29, 3.76, 4.56], [8.68, 8.68, 3.18], [8.77, 0.57, 5.0], [0.01, 7.96, 5.81], [10.03, 5.8, 10.05], [5.24, 9.24, 8.27], [2.27, 9.68, 7.29], [0.34, 1.72, 7.83], [5.88, 6.1, 9.9], [8.26, 5.32, 7.34], [3.49, 0.63, 2.39], [5.46, 1.38, 10.16], [1.24, 4.92, 7.43], [7.12, 3.44, 4.92], [0.79, 4.6, 1.85], [0.24, 0.92, 2.15]], "Zn": [[6.9, 6.39, 2.82], [5.09, 8.3, 4.34], [5.17, 0.55, 5.57], [3.83, 3.27, 4.62], [2.55, 10.41, 10.35], [6.36, 0.37, 2.55], [2.63, 2.92, 10.49], [2.46, 6.26, 4.42], [7.95, 8.61, 10.57]]}}, "density": {"method": "The volume that VASP's r²SCAN+rVV10 gave after the learned potential's quench.", "known_error": "It was 4% from the measured density (root mean square) in 45 oxide glasses and dense films.", "g_per_cm3": 6.14}, "thermal_conductivity": {"method": "Calculated by the harmonic theory of Allen and Feldman, in r²SCAN+rVV10 without spin, by our plane-wave PAW DFT code. That relaxed the cell's atoms again at its volume, to 0.003 eV/Å, and found its force constants by perturbation theory, at 500 eV and Γ. They were interpolated to 4×4×4 wavevectors, with the long-ranged forces of the Born charges. A mode's diffusivity sums its couplings to the others by the heat flux, and we gave that sum's delta function a Gaussian's standard deviation of 1.1 meV, which is four spacings of the lower half of the modes. The modes have Bose–Einstein statistics, and the structure is frozen at every temperature. Anharmonicity, the long free paths of sound waves, any electrons' heat and a film's interfaces are left out.", "known_error": "It usually reads low, and it failed its check on films. For about 55 bulk oxide glasses at room temperature, it gave a median 0.8 of the measured value, and 0.65 to 1.1 for eight in ten. About a quarter of those were measured as diffusivities, which we multiplied by our own heat capacities. For 19 oxide and nitride films the median was 0.8 too, but that range was 0.5 to 1.6, and it predicted the changes between one laboratory's films no better than assuming none. In–Zn and In–Ga–Zn oxides read 0.45 to 0.75, and no oxide of Hf or Zr could be checked. Other temperatures are nearly unchecked, and the cold values can be much lower still, as Si₃N₄'s was at 100 K.", "at_300_k_w_per_m_k": 0.774, "along_x_y_and_z_at_300_k_w_per_m_k": [0.786, 0.719, 0.818], "by_temperature_w_per_m_k": {"100 K": 0.429, "150 K": 0.567, "200 K": 0.662, "250 K": 0.728, "300 K": 0.774, "400 K": 0.83, "500 K": 0.861, "600 K": 0.879}}, "dielectric_response": {"method": "Perturbation theory in r²SCAN+rVV10 by our DFT code, on a shifted 2×2×2 mesh, with the ions' part from the harmonic modes at Γ. One soft mode can dominate that part in a cell.", "known_error": "These weren't themselves checked against measurements. In 356 oxide cells both constants were a median 2% above those of a method in VASP, whose static constant erred by about 25% against measured oxides. That one was 1.6 to 1.8 times too high for five of nine films with much La or Zr, and only 0.4 to 0.6 of the four highest measured constants, those of Nb₂O₅, SrTa₂O₆, LaLuO₃ and a bismuth borate.", "electronic_dielectric_constant": 4.12, "static_dielectric_constant": 13.6, "mean_born_charges_e": {"Ga": 2.98, "O": -2.04, "Sn": 4.0, "Zn": 2.26}}, "run_times": ["r²SCAN+rVV10 relaxation, perturbation theory with a field and Allen–Feldman sums in our DFT code (98 atoms): 612 s on 16 vCPUs (AMD EPYC)."]}